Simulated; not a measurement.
{"material": "amorphous Hf₀.₇B₀.₃O₁.₅₉N₀.₁₈ on GaN", "family": "amorphous insulators on GaN and silicon carbide", "design": {"channel": "GaN", "host": "Hf", "guest": "B", "share": 0.3, "nitrogen": 0.1}, "what": "one cell of amorphous Hf₀.₇B₀.₃O₁.₅₉N₀.₁₈", "formula": "Hf28B12N8O62", "method": "Quenched from the melt with the learned potential PET-MAD, which also gave the vibrations, and relaxed with its cell in r²SCAN (our DFT code). The gap with vibrations is from one snapshot, so its difference from the gap at rest is noisy. A gap is at Γ. It passes over one filled level for every 20 anions, and up to as many empty ones that are spread over fewer than ten atoms. The optical permittivity is from r²SCAN in VASP.", "check_against_measurements": {"summary": "Barriers for holes were compared with 18 photoemission values from three groups, mostly of simple oxides on GaN. A change of insulator within one group's values was 0.63 eV off, against 1.03 eV for predicting no change, but among the metal oxides alone it was hardly better than predicting no change. Barriers for electrons failed the same check (1.6 eV off, no better than no change), and oxynitrides, the interface's own dipole and the other properties are unchecked.", "properties": {"barrier for holes": {"bar": "missed, with an error in a change of 0.63 eV, where 0.5 was allowed and predicting no change gives 1.03", "least_change_taken_as_resolved": "0.65 eV"}}, "failed": {"barrier for electrons": "an error in a change of 1.63 eV, against a bar of 0.50 and 1.60 for predicting no change"}}, "known_limit": "Against 12 measured cases on GaN and SiC, ten of this method's conduction edges were within about 0.8 eV, as often high as low. MgO's was about 3 eV too low, and that of an oxide of Al and Ti 1.5 eV too high. So a change in the barrier for electrons between insulators was no better than predicting none.", "caveats": ["By our own rule, a cell is partly crystallised if its cations' strongest Bragg peak is over half a perfect crystal's. Glassy ones have 0.15 to 0.4 of it, and some lie between.", "The hybrid's gaps of these glasses can miss those of real films by about 2 eV either way. Silica's is 9.9 eV against a measured 8.9 (Afanas'ev and Stesmans, 2000), and MgO's barriers on GaN are 2.3 eV for holes and 0.1 for electrons, against a measured 1.2 and 2.8 (Supardan and colleagues, 2019)."], "quench_ps": 13.8, "partly_crystallised": false, "density_g_cm3": 7.565, "optical_permittivity_zz": 3.83, "gap_ev": {"r2scan": 4.44, "hse06": 5.46, "dielectric_dependent_pbe0": 6.318, "dielectric_dependent_pbe0_with_vibrations": 5.903}, "cations": {"B": {"anions_around": 2.917, "median_bond_angstrom": 1.399}, "Hf": {"anions_around": 6.25, "median_bond_angstrom": 2.119}}, "largest_force_left_ev_angstrom": 0.04, "structure_from_learned_potential": {"lattice_angstrom": [[11.162, 0.0, 0.0], [0.0, 11.162, 0.0], [0.0, 0.0, 11.162]], "sites_fractional": [["O", 0.4521, 0.2453, 0.5794], ["Hf", 0.9296, 0.2035, 0.5265], ["O", 0.1291, 0.8472, 0.6765], ["N", 0.6863, 0.4266, 0.6831], ["O", 0.0014, 0.2459, 0.3603], ["Hf", 0.3862, 0.1328, 0.4351], ["Hf", 0.3212, 0.6713, 0.036], ["Hf", 0.7666, 0.4928, 0.5266], ["Hf", 0.3387, 0.0291, 0.0197], ["O", 0.9432, 0.4409, 0.7965], ["Hf", 0.6081, 0.0278, 0.14], ["O", 0.0142, 0.1877, 0.1468], ["N", 0.0874, 0.6131, 0.7271], ["O", 0.8201, 0.094, 0.4133], ["O", 0.1111, 0.5297, 0.4575], ["O", 0.1921, 0.4406, 0.907], ["B", 0.6711, 0.9498, 0.7021], ["O", 0.9182, 0.4864, 0.0165], ["O", 0.3386, 0.6424, 0.6186], ["O", 0.8534, 0.6722, 0.8216], ["B", 0.4472, 0.6167, 0.6608], ["B", 0.51, 0.7267, 0.8205], ["Hf", 0.0097, 0.0554, 0.019], ["O", 0.9204, 0.8564, 0.5479], ["O", 0.4743, 0.495, 0.6793], ["O", 0.2542, 0.7982, 0.1458], ["O", 0.4926, 0.1342, 0.0445], ["Hf", 0.9523, 0.7403, 0.6762], ["N", 0.6752, 0.8648, 0.6005], ["O", 0.4327, 0.722, 0.3404], ["Hf", 0.6407, 0.2446, 0.6375], ["B", 0.5829, 0.4723, 0.7437], ["O", 0.8902, 0.8662, 0.3079], ["O", 0.1655, 0.9713, 0.9895], ["O", 0.5539, 0.482, 0.2027], ["Hf", 0.0611, 0.5529, 0.9171], ["N", 0.6689, 0.8464, 0.0855], ["B", 0.0382, 0.553, 0.3748], ["N", 0.5373, 0.7067, 0.6969], ["O", 0.6791, 0.1835, 0.2065], ["B", 0.7649, 0.0352, 0.8867], ["O", 0.8043, 0.3657, 0.2042], ["O", 0.6615, 0.906, 0.2926], ["O", 0.6927, 0.3001, 0.472], ["Hf", 0.4158, 0.0958, 0.7489], ["Hf", 0.1666, 0.9586, 0.5361], ["B", 0.223, 0.488, 0.1375], ["B", 0.9235, 0.9403, 0.2212], ["N", 0.3475, 0.515, 0.1306], ["O", 0.9661, 0.5744, 0.2915], ["O", 0.9127, 0.3907, 0.5207], ["Hf", 0.9189, 0.2559, 0.8112], ["O", 0.6451, 0.6632, 0.513], ["Hf", 0.8645, 0.1994, 0.2431], ["Hf", 0.8278, 0.5534, 0.167], ["O", 0.2709, 0.3018, 0.4055], ["O", 0.2229, 0.4099, 0.6357], ["O", 0.0389, 0.942, 0.1781], ["O", 0.5937, 0.7673, 0.9023], ["O", 0.7645, 0.3174, 0.9116], ["O", 0.0374, 0.0694, 0.5361], ["O", 0.3086, 0.0528, 0.6083], ["O", 0.5921, 0.496, 0.8613], ["Hf", 0.053, 0.4552, 0.6297], ["B", 0.6827, 0.8138, 0.2135], ["O", 0.8086, 0.1901, 0.6727], ["N", 0.7447, 0.9373, 0.8075], ["O", 0.029, 0.2691, 0.6709], ["O", 0.1474, 0.5812, 0.1028], ["O", 0.2292, 0.0775, 0.3586], ["Hf", 0.5951, 0.257, 0.9602], ["O", 0.2058, 0.8432, 0.4125], ["B", 0.4602, 0.4535, 0.1252], ["Hf", 0.5648, 0.613, 0.3499], ["O", 0.7237, 0.5036, 0.3537], ["O", 0.8765, 0.0935, 0.8921], ["Hf", 0.3448, 0.8661, 0.305], ["O", 0.8504, 0.0245, 0.1606], ["O", 0.0626, 0.2114, 0.9196], ["O", 0.4866, 0.7217, 0.083], ["O", 0.7043, 0.6985, 0.2475], ["Hf", 0.7897, 0.9198, 0.4474], ["O", 0.2506, 0.1624, 0.1174], ["O", 0.9241, 0.7094, 0.0878], ["Hf", 0.7784, 0.4994, 0.8818], ["O", 0.1784, 0.3748, 0.1567], ["Hf", 0.6225, 0.3368, 0.3066], ["O", 0.4817, 0.3659, 0.0443], ["O", 0.8942, 0.6061, 0.5813], ["O", 0.4042, 0.964, 0.861], ["O", 0.4931, 0.467, 0.4279], ["O", 0.5943, 0.0545, 0.6811], ["Hf", 0.2125, 0.2819, 0.9806], ["Hf", 0.8034, 0.7845, 0.9562], ["Hf", 0.0838, 0.7979, 0.0678], ["B", 0.5761, 0.774, 0.0266], ["O", 0.4356, 0.9565, 0.1577], ["B", 0.6222, 0.75, 0.6045], ["O", 0.684, 0.0813, 0.969], ["O", 0.9517, 0.8863, 0.959], ["O", 0.3949, 0.6972, 0.859], ["O", 0.7313, 0.6093, 0.019], ["O", 0.445, 0.9738, 0.4062], ["Hf", 0.2288, 0.7192, 0.749], ["Hf", 0.1626, 0.2242, 0.2736], ["O", 0.3148, 0.1776, 0.8806], ["N", 0.166, 0.7151, 0.9245], ["Hf", 0.3583, 0.3966, 0.5301], ["O", 0.4877, 0.2256, 0.3262], ["O", 0.5355, 0.242, 0.7971]]}, "structure_after_r2scan": {"lattice_angstrom": [[11.005, -0.184, 0.034], [-0.184, 11.501, 0.189], [0.034, 0.189, 10.814]], "sites_fractional": [["O", 0.4567, 0.2341, 0.5773], ["Hf", 0.9499, 0.2217, 0.5285], ["O", 0.1333, 0.8522, 0.7097], ["N", 0.687, 0.4277, 0.6733], ["O", 0.0035, 0.2507, 0.3494], ["Hf", 0.3797, 0.1328, 0.4187], ["Hf", 0.3195, 0.6602, 0.0673], ["Hf", 0.7702, 0.4954, 0.5112], ["Hf", 0.3341, 0.0189, 0.9894], ["O", 0.9359, 0.4474, 0.8016], ["Hf", 0.5791, 0.021, 0.1669], ["O", 0.0019, 0.1947, 0.1328], ["N", 0.0853, 0.6195, 0.7373], ["O", 0.8273, 0.1039, 0.4316], ["O", 0.1165, 0.5702, 0.4682], ["O", 0.1754, 0.4258, 0.8861], ["B", 0.6784, 0.9467, 0.71], ["O", 0.9107, 0.4925, 0.0272], ["O", 0.3389, 0.6555, 0.6417], ["O", 0.8405, 0.681, 0.8252], ["B", 0.4482, 0.6176, 0.6704], ["B", 0.5097, 0.7228, 0.8432], ["Hf", 0.0213, 0.0593, 0.0131], ["O", 0.9511, 0.8827, 0.5688], ["O", 0.4771, 0.4999, 0.6654], ["O", 0.2337, 0.772, 0.1788], ["O", 0.4713, 0.1329, 0.0658], ["Hf", 0.951, 0.7357, 0.6817], ["N", 0.6915, 0.8551, 0.616], ["O", 0.4377, 0.772, 0.3665], ["Hf", 0.6504, 0.2473, 0.6324], ["B", 0.5821, 0.4704, 0.7348], ["O", 0.9136, 0.8801, 0.3319], ["O", 0.1665, 0.9454, 0.9723], ["O", 0.5666, 0.3896, 0.1083], ["Hf", 0.0631, 0.5426, 0.9301], ["N", 0.6649, 0.8516, 0.1068], ["B", 0.0348, 0.58, 0.3889], ["N", 0.5423, 0.7012, 0.718], ["O", 0.6682, 0.1783, 0.2171], ["B", 0.7543, 0.042, 0.9033], ["O", 0.808, 0.3655, 0.2145], ["O", 0.6803, 0.9105, 0.3172], ["O", 0.7004, 0.3151, 0.463], ["Hf", 0.4293, 0.0854, 0.7222], ["Hf", 0.1398, 0.9509, 0.5541], ["B", 0.2432, 0.4563, 0.1298], ["B", 0.9385, 0.9503, 0.2332], ["N", 0.3678, 0.4919, 0.1187], ["O", 0.9521, 0.5863, 0.3099], ["O", 0.9258, 0.4095, 0.5172], ["Hf", 0.9174, 0.2648, 0.821], ["O", 0.6354, 0.6656, 0.5208], ["Hf", 0.858, 0.1982, 0.2439], ["Hf", 0.8221, 0.5623, 0.1746], ["O", 0.2565, 0.2753, 0.3972], ["O", 0.2373, 0.4194, 0.6039], ["O", 0.0536, 0.9518, 0.1805], ["O", 0.5873, 0.7676, 0.9302], ["O", 0.7606, 0.3207, 0.9225], ["O", 0.0679, 0.1014, 0.5355], ["O", 0.3196, 0.0353, 0.5799], ["O", 0.5868, 0.4848, 0.8583], ["Hf", 0.0701, 0.4659, 0.6342], ["B", 0.6972, 0.8247, 0.2343], ["O", 0.8193, 0.2016, 0.6744], ["N", 0.7376, 0.9426, 0.8266], ["O", 0.0376, 0.2903, 0.6766], ["O", 0.1605, 0.5417, 0.1173], ["O", 0.2426, 0.0632, 0.3175], ["Hf", 0.5871, 0.2498, 0.9711], ["O", 0.1968, 0.8538, 0.427], ["B", 0.4492, 0.4123, 0.0686], ["Hf", 0.5516, 0.6492, 0.3544], ["O", 0.6926, 0.5121, 0.3327], ["O", 0.8665, 0.1026, 0.9062], ["Hf", 0.3233, 0.8824, 0.2987], ["O", 0.8601, 0.0252, 0.1739], ["O", 0.0692, 0.2015, 0.8983], ["O", 0.497, 0.6997, 0.1292], ["O", 0.7191, 0.7128, 0.2694], ["Hf", 0.8037, 0.9332, 0.4648], ["O", 0.2133, 0.1343, 0.0761], ["O", 0.9187, 0.714, 0.0956], ["Hf", 0.7726, 0.4997, 0.8884], ["O", 0.2079, 0.341, 0.1347], ["Hf", 0.6276, 0.3428, 0.2868], ["O", 0.4145, 0.3392, 0.9755], ["O", 0.8817, 0.6251, 0.5711], ["O", 0.4082, 0.9517, 0.8375], ["O", 0.4542, 0.5061, 0.3971], ["O", 0.6109, 0.0471, 0.6642], ["Hf", 0.2347, 0.2735, 0.9487], ["Hf", 0.7937, 0.792, 0.9604], ["Hf", 0.0791, 0.8049, 0.0685], ["B", 0.5741, 0.7694, 0.0605], ["O", 0.4157, 0.9231, 0.1218], ["B", 0.6275, 0.7454, 0.6204], ["O", 0.6677, 0.0822, 0.9827], ["O", 0.9442, 0.8946, 0.965], ["O", 0.3941, 0.6917, 0.887], ["O", 0.7205, 0.6078, 0.0282], ["O", 0.4712, 0.0171, 0.3279], ["Hf", 0.2326, 0.7248, 0.7701], ["Hf", 0.1551, 0.2058, 0.2516], ["O", 0.3179, 0.1567, 0.8465], ["N", 0.1673, 0.6993, 0.9504], ["Hf", 0.3696, 0.382, 0.498], ["O", 0.4752, 0.2702, 0.3462], ["O", 0.552, 0.224, 0.7959]]}, "run_times": ["r²SCAN and HSE06 on the channel's crystal in our DFT code (4 atoms): 11 s on 16 vCPUs (Intel Xeon).", "melt, quench and vibrations of the glass with PET-MAD, 6 runs (110 atoms): 1,158 to 2,225 s each on 4 vCPUs (AMD EPYC, Intel Xeon).", "r²SCAN relaxation of the glass in our DFT code, 6 runs (110 atoms): 190 to 702 s each on 16 vCPUs (AMD EPYC, Intel Xeon).", "levels of the glass in our DFT code, once with HSE06 and twice with dielectric-dependent PBE0, 6 runs (110 atoms): 440 to 835 s each on 16 vCPUs (AMD EPYC, Intel Xeon).", "melt and quench of the insulator on the channel with PET-MAD, 10 runs (287 atoms): 635 to 1,714 s each on 16 vCPUs (AMD EPYC, Intel Xeon).", "r²SCAN relaxation of the stack in our DFT code, 10 runs (377 atoms): 452 to 825 s each on 16 vCPUs (AMD EPYC, Intel Xeon)."]}